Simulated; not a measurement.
{"formula": "LaMn2SiN", "space_group": "Cmcm", "property": "lattice thermal conductivity", "of": {"temperature_K": 600}, "method": {"name": "the phonons' Boltzmann equation with three-phonon, four-phonon and isotope scattering but none by electrons or spins, and wave-like tunnelling between branches, on forces from r²SCAN", "program": "The DFT code, phono3py 4.13 and FourPhonon 1.3, with our own scripts for the force constants", "known_error": "In our test of r²SCAN near 300 K on 44 crystals that are bonded in three dimensions, it lay typically 13% above single crystals' measured values and 50% above polycrystals', and one in ten was off by a factor of 2. None of those was a metal or a magnet, or held hydrogen."}, "notes": ["The crystal is taken as perfectly ordered, and any mixing of its elements on one kind of site, as in a solid solution, would usually lower the conductivity, and greatly if their masses differ widely.", "The conductivity is a mean over directions, for the perfect lattice as it is at 0 K, whether or not that survives to this temperature.", "The force constants were fitted to the forces in 128 randomly displaced supercells, without the long-range forces of Born charges, which need a gap.", "The forces are those of the antiferromagnetic state that was calculated, at 0 K. Heat that the spins carry is left out, and so is their scattering of phonons. That scattering would lower the lattice's part, above all where the spins are disordered.", "In r²SCAN the crystal has no gap, or one of under 0.1 eV. Heat that electrons carry, which is most of a good metal's, is left out, and so is their scattering of phonons. In our test, InAs, InSb and black phosphorus, whose calculated gaps are under 0.1 eV, came within 13% of their measured conductivities. Cu, TiC and θ-TaN came within 15% of the lattice's part in published calculations that have that scattering, but W was 4 times as high. Al was about 2 to 3.5 times as high as published even without it. TiN, HfN, TaC and NbC, which were checked for their high values, were 4 to 9 times as high as published lattice parts.", "The strongest bonds set the cubic forces' share, which says little of a loosely held atom.", "The carriers' medians are weighted by the heat that each mode carries, and that of the free path needn't be the product of the other two. These medians follow whichever modes still carry the heat, so more scattering can raise them.", "Branches are counted from the lowest at each wavevector.", "The phonons' mesh has 910 wavevectors, and a listed mode's share of the heat is that of all its equivalent wavevectors together. The modes nearest Γ also stand for the longer waves that the mesh misses, so their shares, and those of the lowest frequencies, depend on the mesh.", "Tunnelling between branches is in the conductivity, and is left out of the shares of the heat and of the medians.", "The heat capacity and the diffusivity too are the vibrations' alone.", "The supercells' electrons are smeared by 0.2 eV, which weakens any anomaly that comes from the Fermi surface.", "Wavevectors q are in the reciprocal axes of the conventional cell.", "The remaining notes are on the crystal's structure and ground state.", "r²SCAN can choose the wrong magnetic order, or give one to a crystal that really has none."], "caution": "The crystal's structure or ground state is in some doubt; see the notes after the results.", "values": {"conductivity_W_per_m_K": 4.9, "conductivity_by_axis_W_per_m_K": {"a": 5.1, "b": 4.6, "c": 5.2}, "isotopically_pure_conductivity_W_per_m_K": 5.0, "conductivity_in_100_nm_grains_W_per_m_K": 3.4, "conductivity_by_axis_within_one_100_nm_grain_W_per_m_K": {"a": 3.7, "b": 2.8, "c": 3.7}, "frequency_below_which_heat_is_carried_in_100_nm_grains_cm-1": {"50%": 80, "90%": 193}, "percent_of_heat_by_the_lowest_three_branches_in_100_nm_grains": 67, "lattice_thermal_diffusivity_mm2_per_s": 2.0, "isochoric_heat_capacity_MJ_per_m3_K": 2.49, "heat_carriers": {"median_free_path_nm": 32, "median_speed_km_per_s": 3.0, "median_lifetime_ps": 9.7, "percent_of_heat_capacity_that_carries_half_the_heat": 0.85}, "frequency_below_which_heat_is_carried_cm-1": {"50%": 64, "90%": 159}, "percent_of_heat_by_frequency_cm-1": {"0 to 25": 7, "25 to 50": 32, "50 to 75": 21, "75 to 100": 16, "100 to 125": 8, "125 to 150": 5, "150 to 175": 4, "175 to 200": 2, "200 to 225": 1, "225 to 250": 1, "over 250": 4}, "percent_of_heat_by_branch": {"1": 27, "2": 23, "3": 28, "4": 3, "5": 2, "6": 1, "7 to 30": 16}, "modes_that_carry_the_most_heat": [{"branch": 3, "at": "q = (0, 1/5, 0)", "equivalent_wavevectors": 2, "frequency_cm-1": 33, "speed_km_per_s": 5.5, "lifetime_ps": 72, "percent_of_heat": 4.2}, {"branch": 3, "at": "q = (0, 0, 1/7)", "equivalent_wavevectors": 2, "frequency_cm-1": 36, "speed_km_per_s": 5.3, "lifetime_ps": 43, "percent_of_heat": 2.8}, {"branch": 3, "at": "q = (1/13, 0, 0)", "equivalent_wavevectors": 2, "frequency_cm-1": 36, "speed_km_per_s": 5.3, "lifetime_ps": 37, "percent_of_heat": 2.5}, {"branch": 1, "at": "q = (1/13, 1/5, 1/7)", "equivalent_wavevectors": 8, "frequency_cm-1": 34, "speed_km_per_s": 3.0, "lifetime_ps": 36, "percent_of_heat": 2.3}, {"branch": 1, "at": "q = (1/13, 0, 1/7)", "equivalent_wavevectors": 4, "frequency_cm-1": 28, "speed_km_per_s": 2.9, "lifetime_ps": 67, "percent_of_heat": 2.1}, {"branch": 2, "at": "q = (0, 1/5, 0)", "equivalent_wavevectors": 2, "frequency_cm-1": 21, "speed_km_per_s": 3.5, "lifetime_ps": 84, "percent_of_heat": 2.0}, {"branch": 3, "at": "q = (0, 1/5, 1/7)", "equivalent_wavevectors": 4, "frequency_cm-1": 48, "speed_km_per_s": 5.2, "lifetime_ps": 20, "percent_of_heat": 2.0}, {"branch": 1, "at": "q = (0, 1/5, 1/7)", "equivalent_wavevectors": 4, "frequency_cm-1": 31, "speed_km_per_s": 3.5, "lifetime_ps": 44, "percent_of_heat": 2.0}], "heat_capacity_weighted_anharmonic_linewidth_percent_of_frequency": 2.0, "cubic_forces_at_classical_thermal_displacements_percent_of_harmonic": 23, "four_phonon_percent_of_heat_carrying_phonons_scattering": 6, "tunnelling_percent_of_conductivity": 3}, "structure": {"cell": {"a": 3.879, "b": 11.38, "c": 7.267}, "sites": [["La", "4c", 0, 0.4565, 0.25], ["Mn", "8f", 0, 0.1646, 0.0574], ["Si", "4c", 0, 0.731, 0.25], ["N", "4a", 0, 0, 0]], "relaxed_in": "r²SCAN", "starting_structure": "a calculated one, made by putting other elements into a structure from the Materials Project or the Crystallography Open Database and relaxing it with the learned potential PET-OMat"}, "ground_state": {"method": "r²SCAN", "program": "dft", "energy_above_hull_meV_per_atom": 0, "magnetic_order": "antiferromagnetic"}, "notes_on_the_results": {"notes": ["The conductivity would be 7% higher without four-phonon scattering, and 1% lower in the relaxation-time approximation.", "Our own correction for the longest sound waves, which phono3py's mesh samples poorly, gives 13% of the conductivity.", "The grains' walls are taken to scatter every phonon. The conductivity in grains includes 0.16 W/(m K) of tunnelling, which was calculated again with the walls' scattering added to the modes' widths. The values by axis within one grain include tunnelling.", "Tunnelling isn't calculated again for the mean values without four-phonon scattering and with one isotope of each element, but is held at 0.16 W/(m K).", "By the fitted force constants, the lowest optical mode at Γ is 94 cm⁻¹, moving the atoms mostly along a, with 98% of its kinetic energy on La; and the lowest mode of the waves that double the cell, at q = (0, 0, 1/2), is 72 cm⁻¹, moving the atoms mostly along a, with 72% of its kinetic energy on La and 21% on Mn. A mode can be low because its atoms are heavy, so these shares needn't show which atom is held most loosely.", "A separate calculation of its harmonic spectrum, by frozen waves, found no imaginary mode at its own wavevectors.", "The remaining notes are on the crystal's structure and ground state.", "Calculated moments can open a gap as narrow as this crystal's in one that is really a metal, as r²SCAN's do in TaSe₂, though a real gap may also be wider."]}, "run_times": {"this_property": ["Drawing of randomly displaced supercells: 1 s on 4 vCPUs (AMD EPYC).", "r²SCAN single point, 132 runs (spin-polarised): from 23 s (30 atoms, 36 k-points) to 2.3 min (50 atoms, 60 k-points) on 16 vCPUs, summing to 2.1 h.", "phono3py and FourPhonon, phonon Boltzmann transport with three-phonon scattering and randomly sampled four-phonon processes, after a fit of force constants to given forces (10 atoms, 910 three-phonon q-points): 3.5 min on 16 vCPUs (AMD EPYC).", "Together these used 35 vCPU-hours."]}}